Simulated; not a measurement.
{"what": "Modifying a surface, as before an etch: added O, on bare Rh(100)", "coverage": "32 O atoms in the cell, which is 27.9 per nm², or 2 for each (1×1) cell of the unreconstructed face", "series": "The coverage changes, through 1, 4, 8, 12, 16, 24 and 32 in the cell.", "method": "Plane-wave PAW DFT in our DFT code, with a smooth cutoff centred on 570 eV, a Γ-centred 3×3 mesh, a dipole correction, and Gaussian smearing of 0.2 eV, extrapolated to zero. Slabs and gases were relaxed in r²SCAN+rVV10. RPBE and rev-vdW-DF2 are single points on the r²SCAN+rVV10 structures and lattice, and of those only rev-vdW-DF2 has dispersion. The cell keeps the untreated lattice, so a modified layer can be strained. Energies have no zero-point, thermal or spin–orbit terms, and none is a barrier. Each slab's energy had a search for lower electronic states, spin-polarised ones included. Each gas is the lowest of a few shapes, in each functional's own lowest spin, which needn't be the measured ground state.", "starting_surface": "Rh₈₀, over 114.8 Å². The slab was cut from the bulk crystal, with 5 atomic layers. The lowest 2 are held at the bulk's places.", "search": "Basin hopping with short anneals, on the learned potentials PET-MAD-XS and PET-MAD-S (1.6), which have no spin, tried 31,137 structures, with the added atoms on the surface, in its bonds and beneath it. From the lowest, 200 more were tried on another learned potential. The lowest structures on like materials and at a lower coverage (repeated at other sites) were also tried here, first on a learned potential. The surface's own atoms could move, but none was added or lost. A structure didn't count if a molecule had come off, if two like added atoms had bonded, if one lay among the held atoms, or if it stood over 6 Å above the starting top. DFT calculated 19 of them and relaxed 9, with PET-MAD-S choosing the optimiser's steps. DFT ranked them without spin, apart from the few that had a search for lower states, and then tried 18 of the others again with spin. The lowest in this cell needn't be the real surface's form, nor one that it can reach.", "known_errors": "This kind's check against measurements passed for structures, and missed for energies and levels. In r²SCAN+rVV10, 25 bond lengths of adatoms on metals, Si and Ge were off by a mean 1.3% (0.03 Å), and the commonest site was right in all 30 layers, though for I on Ni(100) the lowest structure was a rebuilt one, and not the measured overlayer. It overbound H, O, Cl and I on metals by a mean 12% of the bond to the free atom (0.41 eV in 14 cases, against a mark of 8%), and by 28% in the four with a halogen. On those 14, rev-vdW-DF2 erred by 12% and RPBE by 5%. They take the lowest calculated coverage, which can be below the measured one. In r²SCAN+rVV10, eight changes of a work function, ionisation energy or electron affinity were off by a mean 38% (0.51 eV, against a mark of 25%), and 11 of 12 measured signs were right. The largest error was 87% (2.6 eV), for O on diamond, where the search found a rebuilt layer that the real surface needn't have. Against nine measured enthalpies of reactions among main-group gases, the bare electronic energies were off by a mean 2% (0.16 eV) in r²SCAN+rVV10, 8% in RPBE, 5% in rev-vdW-DF2 and 2% in HSE06. Against four of tungsten's fluorides, which also lack spin–orbit coupling, r²SCAN+rVV10 overbound by a mean 7% (0.9 eV). Removal energies haven't been checked against measurements, and aren't etch rates. They can jump by several eV between coverages, with how well the hole heals. Of about 1,600 whose remaining atoms another calculation also reached, a fifth were over 10% lower with the rest in its lowest known form. RPBE's removal energies can be far below the others'. In one test each on Si, TiN and HfO₂, relaxing the slabs in RPBE at its own volume raised them by 1, 5 and 19% (up to 0.65 eV), which closed under a fifth of that difference. A second search, twice as hard and from another seed, ended over 0.05 eV a cell above or below the first in 3 of 78 plain overlayers, and in 33 of 76 rebuilt layers. Those 33 differed by a median 3% of the mean reaction energy (0.04 eV), and four by over 10%. On the same structures and one k-point, VASP differed from our DFT code by a mean 0.7% in both 173 reaction energies (0.01 eV) and 100 removal energies (0.03 eV). Lower structures can still have been missed. A rebuilt layer's shift of levels depends on the structure that its search ended in, which all the methods share. In 76 such layers a second search moved it by a mean 22% (0.24 eV) in r²SCAN+rVV10, and by up to 2 eV, with a change of sign. It moved 78 plain overlayers' shifts by a mean 4%, and seven of those by 0.05 to 0.5 eV.", "doubts": ["Some of these results are doubtful; see the notes after them."], "lowest_structure_in_r²SCAN+rVV10": "Back bonds broken in the cell: 68. Added atoms that lie beneath a neighbour: 16. Atoms other than H, N, O, S and halogens that lie over 1.2 Å from the starting places that they best match: 20 Rh (up to 2.0 Å). With so many moved, another matching of the atoms could give far fewer broken and new bonds. New bonds among the surface's own atoms: 20 Rh–Rh. The added atoms have parted a group of 16 of its own atoms from the rest, so which atom came from where is unsure.", "reaction_energies_eV (negative is downhill)": [{"reaction": "1/2 O₂(g) → O(surface)", "mean_from_the_starting_surface": {"r²SCAN+rVV10": -1.59, "RPBE": -0.89, "rev-vdW-DF2": -1.43}, "methods_on_its_sign": "they agree", "mean_from_24_to_32_in_the_cell": {"r²SCAN+rVV10": -1.62, "RPBE": -0.86, "rev-vdW-DF2": -1.44}}, {"reaction": "O(g) → O(surface)", "mean_from_the_starting_surface": {"r²SCAN+rVV10": -4.43, "RPBE": -3.78, "rev-vdW-DF2": -4.51}, "methods_on_its_sign": "they agree"}, {"reaction": "H₂O(g) → O(surface) + H₂(g)", "mean_from_the_starting_surface": {"r²SCAN+rVV10": 0.89, "RPBE": 1.48, "rev-vdW-DF2": 0.99}, "methods_on_its_sign": "they agree"}], "taking_off_an_atom": {"about": "The energy to take one atom of the surface into the gas, alone or with ligands from within 5 Å. PET-MAD-S ranked up to 12 unlike atoms that have enough within that reach, mostly with only their own and the nearest others, and DFT relaxed what the easiest of those left behind. That had no further search, so each value is an upper bound on its reaction's energy in this cell. A lone atom was taken from a modified site. Bonds and moves are net changes, since a like atom can drop into the hole. Only these products were tried.", "from_this_surface": [{"leaves_as": "Rh(g)", "its_unpaired_electrons_in_r²SCAN+rVV10": 3, "energy_eV": {"r²SCAN+rVV10": 7.27, "RPBE": 5.51, "rev-vdW-DF2": 7.19}, "methods_on_the_sign": "they agree", "bonds_cut": {"Rh–Rh": 6, "Rh–O": 6}, "atoms_tried": 2, "largest_move_of_the_rest_Å": 0.18, "doubts": ["Some of these results are doubtful; see the notes after them."], "notes_on_the_results": {"doubts": ["In rev-vdW-DF2 the program warned of: unconfirmed state."]}}, {"leaves_as": "RhO₂(g)", "its_unpaired_electrons_in_r²SCAN+rVV10": 1, "energy_eV": {"r²SCAN+rVV10": 7.39, "RPBE": 3.81, "rev-vdW-DF2": 5.98}, "methods_on_the_sign": "they agree", "bonds_cut": {"Rh–Rh": 6, "Rh–O": 8}, "its_ligands": "It had 2 of its 2 ligands already.", "atoms_tried": 4, "largest_move_of_the_rest_Å": 0.18, "doubts": ["Some of these results are doubtful; see the notes after them."], "notes_on_the_results": {"doubts": ["It's magnetic in r²SCAN+rVV10 (3.9 μB over all atoms) but hardly or not at all in RPBE, so that may be r²SCAN's known excess of magnetism."]}}], "from_the_starting_surface": [{"leaves_as": "Rh(g)", "its_unpaired_electrons_in_r²SCAN+rVV10": 3, "energy_eV": {"r²SCAN+rVV10": 6.48, "RPBE": 5.55, "rev-vdW-DF2": 6.83}, "methods_on_the_sign": "they agree", "bonds_cut": {"Rh–Rh": 8}, "atoms_tried": 1, "largest_move_of_the_rest_Å": 0.04, "doubts": ["Some of these results are doubtful; see the notes after them."], "notes_on_the_results": {"doubts": ["In r²SCAN+rVV10 the program warned of: unconfirmed nonmagnetic state."]}}]}, "the_modified_layer": {"about": "All in r²SCAN+rVV10, as means over each group. For the surface's own atoms, two numbers are the values before and after the modification. Bonds are judged by distance. A back bond joins two of the starting surface's atoms, other than H and terminal groups, and counts as broken once it's 25% longer or another atom has gone into it. ICOHP (more negative for a stronger covalent bond, and not a bond energy) and the bond order ICOBI come from our DFT code's own, still provisional projection, and compare only between bonds of the same elements. Bader's charges are left out where their basins are in doubt. Löwdin's depend on the projection, and show only trends.", "added_atoms": [{"atoms": "16 O, bonded to 3 Rh", "height_over_those_Å": 1.05, "Bader_charge_e": -0.76, "Löwdin_charge_e": -0.57, "O–Rh": {"length_Å": 1.979, "range_Å": [1.95, 2.03], "ICOHP_eV": -3.57, "ICOBI": 0.53}}, {"atoms": "12 O, bonded to 4 Rh, with at least one of those over 0.6 Å above it", "height_over_those_Å": -0.36, "Bader_charge_e": -0.94, "Löwdin_charge_e": -0.72, "O–Rh": {"length_Å": 2.025, "ICOHP_eV": -2.87, "ICOBI": 0.35}}, {"atoms": "4 O, bonded to 5 Rh, with at least one of those over 0.6 Å above it", "height_over_those_Å": -0.11, "Bader_charge_e": -0.99, "Löwdin_charge_e": -0.79, "O–Rh": {"length_Å": 2.152, "range_Å": [2.08, 2.17], "ICOHP_eV": -2.06, "ICOBI": 0.26}}], "lowest_and_highest_added_atom_over_the_starting_top_Å": [-0.08, 2.5], "mean_distance_to_the_nearest_like_added_atom_Å": {"O": 2.67}, "the_surface's_atoms": [{"atoms": "12 Rh, bonded to 1 O of the added atoms", "rise_Å": 0.04, "Bader_charge_e": [0.05, 0.25], "change_of_Löwdin_charge_e": 0.14, "back_bonds_an_atom": {"before": 12.0, "kept": 7.3, "broken": 4.7, "new": {"Rh": 1.3}}, "kept_back_bonds": {"to": "Rh", "length_Å": [2.684, 2.71], "ICOHP_eV": [-1.18, -1.22], "ICOBI": [0.198, 0.233]}}, {"atoms": "4 Rh, bonded to 2 O of the added atoms", "rise_Å": 0.02, "Bader_charge_e": [0.05, 0.35], "change_of_Löwdin_charge_e": 0.22, "back_bonds_an_atom": {"before": 12.0, "kept": 9.0, "broken": 3.0}, "kept_back_bonds": {"to": "Rh", "length_Å": [2.677, 2.785], "ICOHP_eV": [-1.18, -1.02], "ICOBI": [0.205, 0.207]}}, {"atoms": "16 Rh, bonded to 6 O of the added atoms", "rise_Å": 1.34, "Bader_charge_e": [-0.04, 1.43], "change_of_Löwdin_charge_e": 1.08, "back_bonds_an_atom": {"before": 8.0, "kept": 4.2, "broken": 3.8, "new": {"Rh": 1.5}}, "kept_back_bonds": {"to": "Rh", "length_Å": [2.675, 2.859], "ICOHP_eV": [-1.42, -0.26], "ICOBI": [0.281, 0.059]}}], "broken_back_bonds_in_the_cell": 68}, "levels_eV": {"work_function_before_and_after": {"r²SCAN+rVV10": [5.2, 7.29], "RPBE": [4.92, 6.73], "rev-vdW-DF2": [5.38, 7.15]}, "its_change": {"r²SCAN+rVV10": 2.09, "RPBE": 1.81, "rev-vdW-DF2": 1.77}}, "other_structures": {"others_that_r²SCAN+rVV10_relaxed_to_within_0.01_to_0.2_eV_a_cell": 0}, "structure": {"about": "Relaxed in r²SCAN+rVV10, in Cartesian Å, and without its 32 deepest atoms.", "cell": [[10.714, 0.0, 0.0], [0.0, 10.714, 0.0], [0.0, 0.0, 27.0]], "added": ["O 7.37 5.36 12.01", "O 7.37 0.00 12.01", "O 7.37 8.04 12.01", "O 7.37 2.68 12.01", "O 10.16 1.34 11.96", "O 10.16 9.38 11.96", "O 10.16 4.02 11.96", "O 10.16 6.70 11.96", "O 4.63 9.37 11.85", "O 4.63 4.02 11.85", "O 4.63 6.70 11.85", "O 4.63 1.34 11.85", "O 2.06 10.71 11.80", "O 2.06 2.68 11.80", "O 2.06 8.04 11.80", "O 2.06 5.36 11.80", "O 8.09 6.70 9.85", "O 8.09 4.02 9.85", "O 8.09 9.38 9.85", "O 8.09 1.34 9.85", "O 5.45 5.36 9.68", "O 5.45 10.71 9.68", "O 5.45 8.04 9.68", "O 5.45 2.68 9.68", "O 10.69 10.71 9.67", "O 10.69 2.68 9.67", "O 10.69 5.36 9.67", "O 10.69 8.04 9.67", "O 2.65 1.34 9.43", "O 2.65 9.37 9.43", "O 2.65 4.02 9.43", "O 2.65 6.70 9.43"], "others": ["Rh 9.10 0.00 10.95", "Rh 9.10 2.68 10.95", "Rh 9.10 5.36 10.95", "Rh 9.10 8.04 10.95", "Rh 6.40 9.37 10.92", "Rh 6.40 4.02 10.92", "Rh 6.40 1.34 10.92", "Rh 6.40 6.70 10.92", "Rh 1.05 1.34 10.77", "Rh 1.05 9.37 10.77", "Rh 1.05 4.02 10.77", "Rh 1.05 6.70 10.77", "Rh 3.73 10.71 10.75", "Rh 3.73 2.68 10.75", "Rh 3.73 5.36 10.75", "Rh 3.73 8.04 10.75", "Rh 8.04 6.70 7.85", "Rh 8.04 4.02 7.85", "Rh 8.04 9.37 7.85", "Rh 8.04 1.34 7.85", "Rh 2.68 0.00 7.72", "Rh 2.68 2.68 7.72", "Rh 2.68 5.36 7.72", "Rh 2.68 8.04 7.72", "Rh 5.56 5.36 7.68", "Rh 5.56 8.04 7.68", "Rh 5.56 10.71 7.68", "Rh 5.56 2.68 7.68", "Rh 10.49 0.00 7.67", "Rh 10.49 2.68 7.67", "Rh 10.49 8.04 7.67", "Rh 10.49 5.36 7.67", "Rh 1.32 1.34 5.84", "Rh 1.32 9.37 5.84", "Rh 1.32 6.70 5.84", "Rh 1.32 4.02 5.84", "Rh 4.04 4.02 5.84", "Rh 4.04 6.70 5.84", "Rh 4.04 9.37 5.84", "Rh 4.04 1.34 5.84", "Rh 6.69 4.02 5.72", "Rh 6.69 6.70 5.72", "Rh 6.69 9.37 5.72", "Rh 6.69 1.34 5.72", "Rh 9.38 1.34 5.71", "Rh 9.38 6.70 5.71", "Rh 9.38 9.37 5.71", "Rh 9.38 4.02 5.71"]}, "notes_on_the_results": {"doubts": ["In r²SCAN+rVV10 the program warned of: unconfirmed nonmagnetic state.", "Of the starting surface: In r²SCAN+rVV10 the program warned of: unconfirmed nonmagnetic state."]}, "run_times": ["r²SCAN+rVV10 relaxation of the starting surface in our DFT code, with other functionals' single points (80 atoms): 3,024 s on 16 vCPUs (AMD EPYC).", "r²SCAN+rVV10 relaxations of a gas in our DFT code, with other functionals' single points, 6 runs (1 to 3 atoms): 29 to 2,638 s each on 8 vCPUs (AMD EPYC).", "relaxations with the treatment undone, on the learned potential PET-MAD-S (1.6): 14 s on 32 vCPUs (AMD EPYC).", "r²SCAN+rVV10 relaxations of the surfaces that products leave behind, in our DFT code, with other functionals' single points, 2 runs (79 to 111 atoms): 1,570 to 14,940 s each on 32 vCPUs (AMD EPYC).", "basin hopping on the learned potentials PET-MAD-XS and PET-MAD-S (1.6), 2 runs (112 atoms): 3,318 to 3,763 s each on 16 vCPUs (AMD EPYC).", "random changes to structures, with no calculation: 8 s on 4 vCPUs (Intel Xeon).", "relaxations with a learned potential, and not DFT, 3 runs (112 atoms): 2 to 17 s each on one shared H100.", "r²SCAN+rVV10 relaxations of a coverage's candidates in our DFT code, with other functionals' single points, 2 runs (112 atoms): 3,736 to 13,027 s each on 32 vCPUs (AMD EPYC)."]}